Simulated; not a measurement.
{"material": "Im-3m Ta(100) on P-6m2 WC(10-10)", "family": "joints between two conductors", "design": {"substrate": "WC", "film": "Ta", "fit": 1}, "method": "One abrupt interface between two stoichiometric slabs in vacuum, at 0 K, with the film strained to the substrate. Each crystal was relaxed beforehand in r²SCAN+rVV10 in VASP. The learned potential PET-MAD ranked its faces and endings, and with D3 chose the arrangement, and but for a ferromagnet set the film's thinning and inner displacements and each slab's far face, which DFT holds as they are. r²SCAN+rVV10 in our DFT code (PAW, 480 eV, dipole correction) relaxed up to 6 Å on each side of the interface, and the same atoms of each slab alone, for up to three pairs of endings. The values are those of the pair with the highest work of separation less what its two cuts cost in the potential.", "check_against_measurements": {"summary": "The works were compared with published values for 30 pairs. The 6 pairs of solid elements, whose values rest on estimated surface energies, were 0.27 J/m² off (root mean square), but the 24 of a metal on a carbide, nitride or boride, mostly measured as liquid drops and then raised by 28% (the median by which the solid metals' calculated surface energies exceed their liquids' measured surface tensions), were 1.3 J/m² too high on average, and their differences hardly beat predicting none (1.15 against 1.26 J/m²). The work functions of 41 faces, nearly all of elements, were 0.31 eV off, and 0.11 eV too low on average. Works between other compounds, and the distance, are unchecked. About a fifth of the library was added after this comparison: most of its magnets, ordered alloys and semimetals, every crystal of over 24 atoms, and those with Pr, Nd or a noble gas.", "properties": {"work of separation": {"bar": "missed, with an error in a change of 1.18 J/m², against a bar of 0.45 and 1.44 for predicting no change", "least_change_taken_as_resolved": "1.45 J/m²"}, "contact potential": {"bar": "missed, with an error in a change of 0.41 eV, against a bar of 0.30 and 0.82 for predicting no change", "least_change_taken_as_resolved": "0.45 eV"}}}, "warnings": ["Nothing tests whether the two crystals would react, or whether this interface could be grown. Other faces, endings or oxygen contents can give very different values."], "substrate": {"formula": "WC", "space_group": "P-6m2", "lattice_lengths_A": [2.905, 2.905, 2.833], "face": "(10-10)", "cells_in_the_ending": 1, "outer_planes_before_relaxing": "C, W at 0.8 Å, C at 2.5 Å", "bare_work_function_eV": 5.46}, "film": {"formula": "Ta", "space_group": "Im-3m", "lattice_lengths_A": [3.294, 3.294, 3.294], "face": "(100)", "cells_in_the_ending": 1, "outer_planes_before_relaxing": "Ta, Ta at 1.6 Å", "bare_work_function_eV": 4.18}, "fit": "4 cells of Ta(100) on 5 of WC(10-10), with [010] along [1-21-6], in 41.1 Å² and 78 atoms; the film is strained by −1.4% and −3.9% in the plane and +3.8% along its normal", "values": {"work_of_separation_J_per_m2": 5.44, "shortest_distance_across_A": 2.07, "contact_potential_eV": -1.28}, "standard_errors": {}, "definitions": {"work_of_separation_J_per_m2": "The energy to part the interface into two relaxed slabs, with the film still strained.", "shortest_distance_across_A": "The shortest distance between an atom of the substrate and one of the film.", "contact_potential_eV": "The film's work function less the substrate's, on the bare faces that join."}, "search": ["the learned potential PET-MAD, with D3's dispersion, relaxed 32 placings, and has a work of separation of 5.51 J/m² for this one", "WC ends, before relaxing and in one cell of its face, in C, W at 0.8 Å, C at 2.5 Å"], "other_endings": [], "bonding": "shortest distance across 2.07 Å (Ta–C, the film's atom first); contacts within 1.17 times their covalent radii and 0.7 Å of both atoms' shortest: Ta–C 19.4 per nm² at 2.07–2.52 Å, Ta–W 4.9 per nm² at 2.75 Å", "structure": {"cell_A": [[-5.666, 2.905, 0.0], [-2.833, -5.81, 0.0], [0.0, 0.0, 35.84]], "symbols": "W C W C W C W C W C W C W C W C W C W C W C W C W C W C W C W C W C W C W C W C W C W C W C W C W C Ta Ta Ta Ta Ta Ta Ta Ta Ta Ta Ta Ta Ta Ta Ta Ta Ta Ta Ta Ta Ta Ta Ta Ta Ta Ta Ta Ta", "substrate_atoms": 50, "positions_from_the_learned_potential_A": [[-5.67, -2.91, 6.54], [-4.25, -1.45, 7.26], [-5.67, -1.45, 8.97], [-4.25, -2.9, 9.83], [-5.67, -2.9, 11.5], [-4.25, -1.45, 12.34], [-5.66, -1.45, 14.02], [-4.25, -2.9, 14.84], [-5.66, -2.9, 16.55], [-4.26, -1.45, 17.23], [-5.67, -0.0, 6.54], [-4.25, 1.45, 7.26], [-5.67, 1.45, 8.97], [-4.25, -0.0, 9.83], [-5.67, 0.0, 11.5], [-4.25, 1.45, 12.34], [-5.66, 1.45, 14.03], [-4.24, 0.01, 14.85], [-5.65, 0.01, 16.54], [-4.18, 1.48, 17.44], [-2.84, -2.91, 6.54], [-1.42, -1.45, 7.26], [-2.83, -1.45, 8.97], [-1.42, -2.9, 9.83], [-2.83, -2.9, 11.5], [-1.42, -1.45, 12.34], [-2.83, -1.46, 14.02], [-7.08, 0.0, 14.87], [-2.83, -2.91, 16.55], [-1.48, -1.48, 17.45], [-2.84, -0.0, 6.54], [-4.25, -4.36, 7.26], [-2.83, 1.45, 8.97], [-1.42, -0.0, 9.83], [-2.83, 0.0, 11.5], [-4.25, -4.36, 12.34], [-5.66, -4.35, 14.02], [-1.43, -0.01, 14.85], [-2.83, -0.0, 16.55], [-4.24, -4.36, 17.24], [-0.0, -0.0, 6.54], [-7.09, -1.45, 7.26], [-2.83, -4.36, 8.97], [-7.09, -2.9, 9.83], [-2.83, -5.81, 11.5], [-7.08, -1.45, 12.34], [-2.83, -4.36, 14.02], [-7.09, -2.91, 14.87], [-5.67, 2.89, 16.54], [-7.08, -1.45, 17.43], [-7.81, -2.9, 29.3], [-2.85, -3.62, 27.77], [-7.8, -2.9, 26.07], [-2.84, -3.62, 24.34], [-7.79, -2.9, 22.66], [-2.89, -3.63, 20.96], [-7.57, -2.83, 19.13], [-4.97, -4.35, 29.3], [-5.68, -2.17, 27.77], [-4.97, -4.35, 26.07], [-5.68, -2.17, 24.34], [-4.98, -4.36, 22.66], [-5.63, -2.17, 20.96], [-5.12, -4.43, 19.12], [-6.39, 0.01, 29.3], [-1.43, -0.72, 27.77], [-6.39, 0.01, 26.07], [-1.43, -0.72, 24.34], [-6.4, 0.0, 22.65], [-1.36, -0.69, 20.96], [-6.61, -0.07, 19.13], [-3.56, -1.44, 29.3], [-4.26, 0.73, 27.77], [-3.55, -1.45, 26.07], [-4.26, 0.73, 24.34], [-3.54, -1.43, 22.66], [-4.32, 0.7, 20.96], [-3.4, -1.37, 19.12]], "relaxed_positions_A": [[-5.67, -2.91, 6.54], [-4.25, -1.45, 7.26], [-5.67, -1.45, 8.97], [-4.25, -2.9, 9.83], [-5.67, -2.9, 11.5], [-4.25, -1.45, 12.34], [-5.67, -1.45, 14.02], [-4.25, -2.9, 14.84], [-5.66, -2.9, 16.54], [-4.25, -1.45, 17.25], [-5.67, -0.0, 6.54], [-4.25, 1.45, 7.26], [-5.67, 1.45, 8.97], [-4.25, -0.0, 9.83], [-5.67, 0.0, 11.5], [-4.25, 1.45, 12.34], [-5.67, 1.45, 14.02], [-4.24, 0.01, 14.85], [-5.66, 0.01, 16.53], [-4.17, 1.5, 17.44], [-2.84, -2.91, 6.54], [-1.42, -1.45, 7.26], [-2.83, -1.45, 8.97], [-1.42, -2.9, 9.83], [-2.83, -2.9, 11.5], [-1.42, -1.45, 12.34], [-2.83, -1.46, 14.01], [-7.08, -0.0, 14.87], [-2.84, -2.91, 16.54], [-1.49, -1.5, 17.44], [-2.84, -0.0, 6.54], [-4.25, -4.36, 7.26], [-2.83, 1.45, 8.97], [-1.42, -0.0, 9.83], [-2.83, 0.0, 11.5], [-4.25, -4.36, 12.34], [-5.67, -4.35, 14.01], [-1.42, -0.01, 14.85], [-2.83, 0.0, 16.54], [-4.25, -4.36, 17.25], [-0.0, -0.0, 6.54], [-7.09, -1.45, 7.26], [-2.83, -4.36, 8.97], [-7.09, -2.9, 9.83], [-2.83, -5.81, 11.5], [-7.08, -1.45, 12.34], [-2.83, -4.36, 14.02], [-7.08, -2.9, 14.87], [-5.67, 2.89, 16.53], [-7.08, -1.45, 17.42], [-7.8, -2.9, 29.28], [-2.84, -3.63, 27.75], [-7.8, -2.9, 26.04], [-2.84, -3.63, 24.32], [-7.79, -2.9, 22.63], [-2.89, -3.63, 20.94], [-7.59, -2.82, 19.12], [-4.97, -4.36, 29.28], [-5.67, -2.18, 27.75], [-4.96, -4.36, 26.04], [-5.67, -2.18, 24.32], [-4.97, -4.36, 22.63], [-5.62, -2.17, 20.94], [-5.13, -4.45, 19.11], [-6.38, 0.0, 29.28], [-1.42, -0.73, 27.75], [-6.38, 0.0, 26.04], [-1.42, -0.73, 24.32], [-6.39, 0.0, 22.63], [-1.36, -0.7, 20.95], [-6.58, -0.08, 19.12], [-3.55, -1.45, 29.28], [-4.26, 0.73, 27.75], [-3.55, -1.45, 26.04], [-4.25, 0.73, 24.32], [-3.54, -1.45, 22.63], [-4.32, 0.71, 20.95], [-3.37, -1.35, 19.11]], "largest_force_eV_per_A": 0.028}, "run_times": ["structure search with the learned potential PET-MAD and D3 (78 atoms): 147 s on 16 vCPUs (AMD EPYC).", "r²SCAN+rVV10 relaxation of a slab in our DFT code, 3 runs (28 to 78 atoms): 45 to 192 s each on 16 vCPUs (AMD EPYC).", "r²SCAN+rVV10 single point of a slab in our DFT code, 3 runs (28 to 78 atoms): 28 to 120 s each on 16 vCPUs (AMD EPYC)."]}